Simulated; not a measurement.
{"formula": "LiMg2ReN4", "space_group": "Pmn2_1", "property": "spin–orbit splittings at the band edges", "method": {"name": "r²SCAN with spin–orbit coupling", "program": "dft", "known_error": "In our tests on 11 semiconductors with no atom heavier than tellurium, r²SCAN's split-off energies were typically 5% under the measured ones (in Carrier and Wei, arXiv:cond-mat/0403409), while its gaps are usually too narrow, and its spin splittings have had only one test against measurement (Sakano et al., arXiv:1205.3005)."}, "notes": ["The bands, and so the gap, were made self-consistent with spin–orbit coupling, with no atom moved.", "Coordinates of k are in the reciprocal axes of the conventional cell.", "The remaining notes are on the crystal's structure and ground state.", "The gap in r²SCAN is typically 20 to 30% too narrow, by our tests."], "values": {"r²SCAN_gap_without_the_coupling_eV": 3.19, "r²SCAN_gap_with_the_coupling_eV": 3.17, "valence_top_at": "zone-boundary point k = (0.5, 0, 0.5)", "conduction_bottom_at": "zone-boundary point k = (0.5, 0.5, 0.5)", "valence_spin_splitting_meV": 0, "valence_spin_splitting_coefficient_α_eV_Å": "under 0.05", "conduction_spin_splitting_meV": 0, "conduction_spin_splitting_coefficient_α_eV_Å": 0.09}, "structure": {"cell": {"a": 6.767, "b": 5.693, "c": 5.24}, "sites": [["Li", "2a", 0, 0.1583, 0], ["Mg", "4b", 0.2468, 0.3258, 0.4978], ["Re", "2a", 0, 0.8266, 0.4896], ["N", "2a", 0, 0.1307, 0.593], ["N", "2a", 0, 0.8174, 0.1457], ["N", "4b", 0.2212, 0.6777, 0.6002]], "relaxed_in": "r²SCAN", "starting_structure": "a calculated one from the Alexandria database"}, "ground_state": {"method": "r²SCAN", "program": "dft", "energy_above_hull_meV_per_atom": 0, "magnetic_order": "none"}, "notes_on_the_results": {"notes": ["Without the coupling, neither edge is a threefold level that lies clear of the other bands, so no split-off energy is given.", "Spins at the valence edge: the band's two branches lie within 1 meV of each other. Near the zone-boundary point k = (0.5, 0, 0.5) they have no splitting that is linear in k, or one with a coefficient under 0.05 eV Å. The fit gives about 0.040, which is too small to be resolved here.", "Spins at the conduction edge: the band's two branches lie within 1 meV of each other. Near the zone-boundary point k = (0.5, 0.5, 0.5) they part by 2αk, with a linear coefficient α of 0.09 eV Å along [0 0 1] and next to nothing across it. The two branches carry next to no spin."]}, "run_times": {"this_property": ["r²SCAN+SOC single point with band energies (16 atoms, 48 k-points, with a search for the band edges over many further k-points): 56 s on 16 vCPUs (Intel Xeon)."]}}